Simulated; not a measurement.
{"series": "Interstitials at the 90° Shockley partial (Si core; double period) in 3C-SiC", "what_changes": "the defect", "about": "These values are gathered from the members' own records, and the series may have further members that aren't given here. A pair of members is compared in the methods that have both. The methods disagree on it if two put it in opposite orders, each by more than any stated margin, and it's otherwise too close to tell if one is within that margin. Signs are counted likewise. A percentage is null where the mean size is within the margin. Agreement between methods doesn't show that they're right.", "quantities": [{"quantity": "the binding energy at the best place found, with the Fermi level at mid-gap unless a note says otherwise, in eV (positive for attraction)", "methods_and_checks": ["Plane-wave PAW DFT, on periodic arrays of dislocations 1 to 4 nm apart. r²SCAN relaxed the structures, and the other methods are single points. This kind of calculation missed its small check against measurements. In Si, r²SCAN binds neutral O 44% and neutral B 90% more strongly than measured, and neutral Au 53% more weakly, though measurements average over sites. A weaker check of sites, mostly against images of nitride alloys, passed with 9 of 10: in eight cases in GaN, AlN and diamond (four from one experiment) r²SCAN puts the solute on the observed side of the core, as its size alone would, and in GaN it picks the dislocation that gathers more Al, but not the one that gathers more Mg. Binding energies in other hosts, and the charge levels, are unchecked."], "members": [{"member": "H", "note": "Its charge is +1 at the core and +1 in the perfect crystal.", "r²SCAN": 1.47, "HSE06": 1.37, "dielectric-dependent r²SCAN hybrid": 1.49}, {"member": "He", "r²SCAN": 1.15, "HSE06": 1.12, "dielectric-dependent r²SCAN hybrid": 1.15}, {"member": "Li", "note": "Its charge is +1 at the core and +1 in the perfect crystal.", "r²SCAN": 0.51, "HSE06": 0.48, "dielectric-dependent r²SCAN hybrid": 0.49}, {"member": "B", "note": "Its charge is +1 at the core and +3 in the perfect crystal.", "r²SCAN": 2.98, "HSE06": 2.5, "dielectric-dependent r²SCAN hybrid": 2.83}, {"member": "C", "note": "Its charge is +1 at the core and +1 in the perfect crystal.", "r²SCAN": 3.89, "HSE06": 3.87, "dielectric-dependent r²SCAN hybrid": 3.93}, {"member": "N", "note": "Its charge is +1 at the core and +1 in the perfect crystal.", "r²SCAN": 4.05, "HSE06": 4.07, "dielectric-dependent r²SCAN hybrid": 4.11}, {"member": "O", "r²SCAN": 3.6, "HSE06": 3.46, "dielectric-dependent r²SCAN hybrid": 3.65}, {"member": "F", "note": "Its charge is +1 at the core and +1 in the perfect crystal.", "r²SCAN": 4.25, "HSE06": 4.15, "dielectric-dependent r²SCAN hybrid": 4.29}, {"member": "Na", "note": "Its charge is +1 at the core and +1 in the perfect crystal.", "r²SCAN": 3.21, "HSE06": 3.17, "dielectric-dependent r²SCAN hybrid": 3.23}, {"member": "Al", "note": "Its charge is +3 at the core and +3 in the perfect crystal.", "r²SCAN": 0.93, "HSE06": 0.89, "dielectric-dependent r²SCAN hybrid": 0.88}, {"member": "Si", "note": "Its charge is +2 at the core and +3 in the perfect crystal. Its record lists doubts.", "r²SCAN": 3.39, "HSE06": 3.26, "dielectric-dependent r²SCAN hybrid": 3.44}, {"member": "Ni", "note": "Its charge is +1 at the core and 0 in the perfect crystal.", "r²SCAN": 1.49, "HSE06": 1.74, "dielectric-dependent r²SCAN hybrid": 1.69}], "agreement": {"margin": 0.03, "all methods": {"on_each_member's_sign": {"agree": 12, "disagree": 0}, "on_each_pair's_order": {"agree": 65, "disagree": 0, "too_close_to_tell": 1}}, "HSE06 against r²SCAN": {"on_each_member's_sign": {"agree": 12, "disagree": 0}, "on_each_pair's_order": {"agree": 65, "disagree": 0, "too_close_to_tell": 1}, "mean_difference": -0.07, "mean_absolute_difference_as_percent_of_the_mean_size": 4.5, "mean_absolute_difference_in_changes_between_members_as_percent_of_their_mean_size": 10.3}, "dielectric-dependent r²SCAN hybrid against r²SCAN": {"on_each_member's_sign": {"agree": 12, "disagree": 0}, "on_each_pair's_order": {"agree": 65, "disagree": 0, "too_close_to_tell": 1}, "mean_difference": 0.0217, "mean_absolute_difference_as_percent_of_the_mean_size": 2.3, "mean_absolute_difference_in_changes_between_members_as_percent_of_their_mean_size": 5.4}}}]}